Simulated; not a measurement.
{"formula": "La3Zn4Si2", "space_group": "C2/m", "property": "relaxed structure and formation energy", "method": {"name": "r²SCAN", "program": "dft", "known_error": "On alloys and other crystals with few anions or none in our tests, it missed measured formation enthalpies by 0.05 eV per atom and volumes by 1.5% on average. Its competing phases and elements may have used any of our builds. Put on one zero, their energies agreed within 0.13 meV per atom in nine of ten, but about one magnetic run in fifty ended in another state."}, "notes": ["The hull is built from a list of measured and predicted phases of these elements, in the same method. Most of those were relaxed by a learned potential and then loosely by DFT, which in a few left the potential's cell as it was.", "The states at the Fermi level are averaged over about 0.1 eV.", "A label such as La1 counts that element's sites, in the structure's order.", "The formation energy is relative to double hcp La, hcp Zn and diamond Si.", "Our list of phases has no other structure of this formula, so none was compared."], "values": {"formation_energy_eV_per_atom": -0.594, "energy_above_hull_meV_per_atom": 21, "cohesive_energy_eV_per_atom": 3.6, "band_gap_eV": 0.0, "states_at_fermi_level_per_eV_per_atom": 0.62, "unenhanced_sommerfeld_coefficient_mJ_per_K2_per_mol_of_atoms": 1.47, "density_g_per_cm3": 5.92, "volume_Å3_per_atom": 22.88, "magnetic_order": "none", "dimensions_of_bonding": 3, "is_polar": false, "nearest_neighbours_Å": {"Zn–Si": 2.49, "La–Zn": 3.15}, "neighbours": {"La1": "8 Zn (2 at 3.15, 2 at 3.19 and 4 at 3.39 Å) and 4 Si at 3.27 Å", "La2": "8 Zn at 3.15 to 3.54 Å and 4 Si (1 at 3.21, 2 at 3.24 and 1 at 3.38 Å)", "Zn1": "2 Si at 2.49 Å, 1 Zn at 2.58 Å and 6 La (3 at 3.15, 2 at 3.36 and 1 at 3.39 Å)", "Zn2": "1 Si at 2.49 Å, 2 Zn at 2.52 Å and 6 La at 3.19 to 3.54 Å", "Si": "3 Zn at 2.49 Å and 6 La at 3.21 to 3.38 Å"}, "lowest_mixture_of_other_formulas": [{"formula": "LaZnSi", "space_group": "P6_3/mmc", "share_of_atoms": 0.667, "formation_energy_eV_per_atom": -0.723, "structure_is_by_analogy": true}, {"formula": "LaZn2", "space_group": "Imma", "share_of_atoms": 0.333, "formation_energy_eV_per_atom": -0.4, "structure_is_from": "the Materials Project"}], "energy_above_that_mixture_meV_per_atom": 21}, "structure": {"cell": {"a": 11.397, "b": 4.256, "c": 8.679, "beta": 101.99}, "sites": [["La", "2a", 0, 0, 0], ["La", "4i", 0.3314, 0, 0.3457], ["Zn", "4i", 0.0384, 0, 0.3704], ["Zn", "4i", 0.2637, 0, 0.9284], ["Si", "4i", 0.3874, 0, 0.7232]], "relaxed_in": "r²SCAN", "before_relaxation": {"source": "a calculated one from the Alexandria database", "space_group": "C2/m", "cell": {"a": 11.308, "b": 4.317, "c": 8.701, "beta": 103.88}, "sites": [["La", "2a", 0, 0, 0], ["La", "4i", 0.329, 0, 0.3468], ["Zn", "4i", 0.0357, 0, 0.3688], ["Zn", "4i", 0.2633, 0, 0.9275], ["Si", "4i", 0.3896, 0, 0.7244]]}}, "notes_on_the_results": {"notes": ["DFT reaches this structure both by itself and after a learned potential has taken the relaxation's first steps. No distortion of lower symmetry was looked for, except any that an order of spins or orbitals brings, so the crystal may be unstable against one.", "No lower state came from starting with parallel or opposed spins. The first, coarse run had moments, which died in the relaxation."]}, "run_times": {"relaxation_and_ground_state": ["The learned potential PET-MAD, first guess at the structure, which DFT may not use (9 atoms): 13 s on 4 vCPUs (AMD EPYC).", "r²SCAN single point, 5 runs (9 atoms): from 9 s (192 k-points, light settings) to 17 s (48 k-points, spin-polarised) on 4 vCPUs, summing to 68 s.", "r²SCAN single point, 9 runs: from 8 s (9 atoms, 180 k-points, spin-polarised, light settings) to 20 s (18 atoms, 96 k-points, spin-polarised, light settings) on 16 vCPUs (AMD EPYC), summing to 2.0 min.", "r²SCAN relaxation, 3 runs (9 atoms): from 11 s (100 k-points, 6 steps) to 50 s (200 k-points, spin-polarised, 10 steps) on 16 vCPUs (AMD EPYC), summing to 1.8 min.", "r²SCAN single point with band energies (9 atoms, 225 k-points, bands at 347 k-points): 21 s on 16 vCPUs (AMD EPYC).", "Together these used 72 vCPU-minutes."]}}